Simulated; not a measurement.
{"formula": "Tc", "space_group": "P6_3/mmc", "property": "sound speeds, the Debye temperature, and rough estimates of the thermal conductivity", "method": {"name": "Christoffel's equation for sound, starting from the crystal as relaxed in vdW-DF-cx", "program": "VASP 6.6.1", "run_in": "vdW-DF-cx", "by_quantity": ["Debye temperature, longitudinal speed of sound, transverse speed of sound: vdW-DF-cx, from the elastic constants"], "in_general": "The elastic constants, from strained cells in the ground state's own method, give the speeds and the Debye temperature. Cahill's model gives the conductivity of a glass, and Slack's formula a rough one for the crystal, with no scattering calculated and the anharmonicity guessed from Poisson's ratio. In our test on 51 measured crystals, with r²SCAN's elastic constants, Slack's was typically off by a factor of 2.6, either way. The ground state's own program gives the stresses. Our own scripts fit the elastic constants to them, and apply the published formulas."}, "structure": {"cell": {"a": 2.729, "c": 4.366}, "sites": [["Tc", "2c", "1/3", "2/3", 0.25]], "relaxed_in": "vdW-DF-cx", "starting_structure": "a measured one from the Crystallography Open Database"}, "values": {"longitudinal_sound_speed_of_a_polycrystal_in_km/s": 6.72, "shear_sound_speed_of_a_polycrystal_in_km/s": 3.59, "Debye_mean_of_the_sound_speeds_in_km/s": 4.0, "highest_sound_speed_in_any_direction_in_km/s": 7.15, "lowest_sound_speed_in_any_direction_in_km/s": 3.45, "acoustic_impedance_of_a_polycrystal_in_MRayl": 77.6, "Debye_temperature_from_the_elastic_constants_in_K": 493, "least_lattice_thermal_conductivity_at_300_K_by_Cahill's_model_in_W/(m_K)": 1.11, "lattice_thermal_conductivity_at_300_K_by_Slack's_formula_in_W/(m_K)": null}, "notes_on_the_results": {"notes": ["Sound, from the elastic constants by VASP's vdW-DF-cx: in a polycrystal 6.72 km/s lengthwise and 3.59 in shear, from a bulk modulus of 323 GPa, a shear modulus of 149 GPa and a density of 11.55 g/cm³. Its acoustic impedance is 77.6 MRayl.", "The three waves' speeds in km/s are 6.75, 3.48 and 3.45 along a; 7.15, 3.45 and 3.45 along c. Over all directions they range from 3.45 to 7.15.", "Debye temperature: 493 K, from a mean speed of 4.00 km/s, which is over the single crystal's directions and weights the slowest waves most.", "Cahill's model gives 1.11 W/(m K) at 300 K for the conductivity that its lattice would have as a glass, which is roughly the least that it could have.", "In vdW-DF-cx it is a metal, whose electrons carry and scatter heat, so Slack's estimate is left out."]}, "run_times": {"this_calculation": ["The learned potential PET-OMat, finite-difference Hessian to precondition DFT's relaxation, 4 runs (2 atoms): 1 to 9 s each on 4 vCPUs (AMD EPYC), summing to 19 s.", "VASP, vdW-DF-cx relaxation in a fixed cell for the elastic constants, 4 runs (2 atoms, 17,100 k-points): from 64 s (1 step) to 24 min (8 steps) on 16 vCPUs, summing to 49 min.", "Together these used 13 vCPU-hours."]}}